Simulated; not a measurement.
{"formula": "TlBaVF6", "space_group": "P3m1", "property": "effective masses", "method": {"name": "r²SCAN+U without spin–orbit coupling or phonons, as the bare bands' conductivity masses, averaged over each edge's carriers at 300 K", "program": "The DFT code and BoltzTraP2 26.3.1"}, "notes": ["A carrier's mass is the harmonic mean over directions.", "The distance to the next band is the least at one k-point, among the states within 0.1 eV of the edge.", "A density-of-states mass is that of one band with both spins which would hold as many carriers.", "The moments are held in their order, which a real crystal may have lost at 300 K. Another order, even of nearly the same energy, can halve or double a heavy mass.", "Values are capped at 50 mₑ. A heavier mass is only rough, and the interpolation's noise can make it far too light.", "These masses can depend strongly on the U, and with the same U two codes differed by a quarter in one of our tests. Real carriers in such a crystal may hop as small polarons, which are left out.", "The remaining notes are on the crystal's structure and ground state.", "In our tests on five chlorides and bromides, the gap in r²SCAN with a U was up to 1.5 eV too narrow. We have tested no fluoride, whose gap may be several eV too narrow.", "r²SCAN+U can choose the wrong magnetic order, or give one to a crystal that really has none."], "caution": "Some of these results are doubtful; see the notes after them.", "structure": {"cell": {"a": 5.815, "c": 4.604}, "sites": [["Tl", "1a", 0, 0, 0], ["Ba", "1b", "1/3", "2/3", 0.4405], ["V", "1c", "2/3", "1/3", 0.7432], ["F", "3d", 0.4988, 0.5012, 0.9566], ["F", "3d", 0.8249, 0.1751, 0.5027]], "relaxed_in": "r²SCAN+U (U = 1 eV on V)", "starting_structure": "a calculated one from the Alexandria database"}, "values": {"electron_mass_mₑ": 37, "electron_masses_by_direction_mₑ": {"in the ab plane": 48, "along c": 25}, "electron_density_of_states_mass_mₑ": 13, "effective_density_of_conduction_states_at_300_K_per_cm3": 1.1e+21, "conduction_bottom_at": "Γ", "distance_to_the_next_conduction_band_of_its_spin_eV": 1.88, "distance_to_the_conduction_bottom_of_the_other_spin_eV": 1.18, "hole_mass_mₑ": 22, "hole_masses_by_direction_mₑ": {"in the ab plane": 17, "along c": "over 50"}, "hole_density_of_states_mass_mₑ": 19, "effective_density_of_valence_states_at_300_K_per_cm3": 2.1e+21, "valence_top_at": "M", "distance_to_the_next_valence_band_of_its_spin_eV": 0.02, "distance_to_the_valence_top_of_the_other_spin_eV": 1.63}, "ground_state": {"method": "r²SCAN+U", "program": "dft", "energy_above_hull_meV_per_atom": 0, "magnetic_order": "ferromagnetic", "kind_of_order_is_decided_in_this_method": false}, "notes_on_the_results": {"notes": ["Holes, whose edge lies at M: 17.0 mₑ in the ab plane and 59 along c, with a harmonic mean of 22.3. Their density-of-states mass, that of one band with both spins which would hold as many carriers as all their valleys do, is 18.9 mₑ. At the edge's own wavevector, the next band of its spin lies 0.07 eV lower. Among the states within 0.1 eV of the edge, that vertical distance falls to about 0.02 eV. The other spin's edge lies about 1.63 eV lower.", "HSE06 puts the valence top at K, so the holes' masses may differ from these.", "The gap of these bands, 1.87 eV, is well under HSE06's, 3.63, but HSE06 can overstate the gaps of such compounds, so either may be the nearer.", "The remaining notes are on the crystal's structure and ground state.", "The magnetic order is undecided, since the lowest states are too close to rank with confidence."], "on_the_method": {"known_error": "We have no test on magnets or on bands as narrow as its electrons' and holes', whose masses depend strongly on the functional and the U, and whose real carriers often hop as small polarons."}}, "run_times": {"this_property": ["r²SCAN+U single point with band energies, 4 runs (9 atoms, 384 k-points, spin-polarised): from 14 s (bands at 53 k-points) to 45 s (bands at 320 k-points) on 16 vCPUs (Intel Xeon), summing to 1.9 min.", "BoltzTraP2, band interpolation and Boltzmann transport (9 atoms, 3 bands, 53 irreducible k-points): 4 s on 4 vCPUs (AMD EPYC).", "Together these used 31 vCPU-minutes."]}}